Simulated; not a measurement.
{"formula": "AgCuHgGeSe4", "space_group": "I-4", "property": "Bader charges", "method": {"name": "r²SCAN+rVV10, with Bader's analysis of the density", "program": "our DFT code", "known_error": "In our tests on over 100 crystals, our DFT code's and VASP's mean charges of an element differed by 0.01 e in the median, and by about 0.3 e at most, in perchlorates, where our DFT code's match a calculation with all the electrons."}, "notes": ["A Bader charge is not an oxidation state: in a salt it's usually smaller, and in an alloy it also counts how the atoms share the space.", "Our own script averages the atoms' charges, and gives any maximum of the density on a bond between two like atoms of a non-metal or metalloid to those atoms.", "Electrons between the atoms, as in an electride, count as an atom's unless the density has a maximum there.", "The values leave out spin–orbit coupling.", "The remaining notes are on the crystal's structure and ground state.", "r²SCAN+rVV10 puts Cu's and Ag's filled d levels too high, so such a compound's gap is typically 0.6 to 1.1 eV too narrow, and can close."], "values": {"mean_charges_e": {"Ag": 0.31, "Cu": 0.43, "Hg": 0.44, "Ge": 0.99, "Se": -0.54}, "mean_basin_volumes_Å3": {"Ag": 22.8, "Cu": 15.1, "Hg": 26.6, "Ge": 16.5, "Se": 28.6}}, "structure": {"cell": {"a": 5.891, "c": 11.251}, "sites": [["Ag", "2a", 0, 0, 0], ["Cu", "2b", 0, 0, 0.5], ["Hg", "2c", 0, 0.5, 0.25], ["Ge", "2d", 0, 0.5, 0.75], ["Se", "8g", 0.2118, 0.2559, 0.6209]], "relaxed_in": "r²SCAN+rVV10", "starting_structure": "a calculated one from the Open Quantum Materials Database"}, "ground_state": {"method": "r²SCAN+rVV10", "program": "our DFT code", "energy_above_hull_meV_per_atom": 12, "magnetic_order": "none"}, "run_times": {"this_property": ["Our DFT code, r²SCAN+rVV10 single point with Bader charges (8 atoms, 432 k-points): 64 s on 4 vCPUs (Intel Xeon)."]}}